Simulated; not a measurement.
{"formula": "MnSi", "space_group": "P2_13", "property": "the paramagnet's gap, local moments and mass enhancement, from its d electrons' repulsion", "method": {"name": "DFT+DMFT, starting from the crystal as relaxed in r²SCAN", "program": "w2dynamics 1.1.5; Quantum ESPRESSO 7.5; TRIQS 4.0.2", "settings": {"double_counting": "fixed", "bands": "pbesol", "kelvin": 600, "anion_u": true}, "run_in": "PBEsol+DMFT at 600 K with a fixed double counting", "by_quantity": ["band gap, Sommerfeld coefficient: PBEsol+DMFT at 600 K with a fixed double counting, paramagnetic"], "in_general": "Dynamical mean-field theory solves open d shells' density–density repulsion by quantum Monte Carlo, without magnetic order, spin–orbit coupling or correlations between atoms. It starts from DFT, with a fixed U lowering anions' p levels. U is from linear response (±0.5 eV), and J 70% of the atom's. Gaps are mostly within 1 eV of measurement (Fe₂O₃'s is nearly doubled), γ within about threefold. Some Mott insulators stay metallic. This calculation starts from PBEsol's bands. In our tests its gaps on r²SCAN's and PBEsol's bands differed by up to about 0.8 eV, either way. On r²SCAN's its γ was lower in 9 of 10 metals, typically by 15%, and so further below measurement in 8. On r²SCAN's bands over a third of the high-spin oxides of Mn, Fe and Co didn't settle, and so got no values. On PBEsol's, the fluoride MnF₂'s gap is 2 to 4 eV too narrow. Quantum ESPRESSO gives the bands and U. TRIQS gives the orbitals and lattice sums, and w2dynamics the Monte Carlo, which TRIQS repeats. Our own scripts run the loop, fit the self-energy, and derive gaps, masses and γ.", "caveats": ["Peaks that lie over 1 eV away are rough, and may merge.", "A broad band may give none, though it holds many states. A lasting moment is the square root of the spin's correlation over an imaginary time of ħ/2kT.", "Hund's coupling, the double counting and the use of a U on anions were chosen here to suit measured gaps, masses and heat capacities, perhaps including this crystal's."]}, "caution": "Some of these results are doubtful; see the notes after them.", "values": {"paramagnet's_state_by_DMFT_(insulator_semimetal_bad_metal_damped_metal_or_Fermi_liquid)": "damped metal", "paramagnet's_gap_by_DMFT_in_eV": 0, "magnetic_ions'_share_of_the_states_at_the_poorer_edge_of_the_gap_by_DMFT_taken_as_0_if_there_is_no_gap_or_a_wide_band_sets_it_in_%": 0, "mass_enhancement_by_DMFT": 2.0, "electronic_heat_capacity_coefficient_γ_by_DMFT_per_formula_unit_in_mJ/(mol_K²)": 13.1, "paramagnet's_largest_lasting_local_moment_along_one_axis_by_DMFT_in_μB": 0.8, "largest_instantaneous_local_moment_along_one_axis_by_DMFT_in_μB": 2.04}, "structure": {"cell": {"a": 4.556}, "sites": [["Mn", "4a", 0.1109, 0.1109, 0.1109], ["Si", "4a", 0.4047, 0.4047, 0.4047]], "relaxed_in": "r²SCAN", "starting_structure": "a measured one from the Crystallography Open Database"}, "notes_on_the_results": {"notes": ["DFT+DMFT of the paramagnet at 600 K, by w2dynamics and TRIQS on Quantum ESPRESSO's PBEsol bands without spin. The d shells have U from linear response and J at 70% of the free atom's: 6.4 and 0.76 eV for Mn. The double counting is fixed at the bands' own d counts, which holds the shells near those, in place of the density's feedback.", "The paramagnet has no gap. Within a few kT of the Fermi level it has 1.09 states per eV per atom, against 1.26 in the bands. Its quasiparticles are 2.0 times as heavy as band electrons. Without that mass, but shifted by the self-energy and interpolated onto a finer mesh, their bands would have 1.37 states per eV per atom over about 0.1 eV at the Fermi level, or 2.7 per formula unit. With the mass, that gives a γ of 13.1 mJ/(mol K²) per formula unit, or 6.6 per atom, to which phonons would add. Those shifted bands' states are 94% Mn d, and the mass is the mean over them of each orbital's own, which is 1 − Im Σ/ω at the first Matsubara frequency, with 1 for the rest. With neither the mass nor the shift, the same sum gives 2.6 states per eV per formula unit, and a γ of 6.2. The quasiparticles are short-lived at 600 K, which makes it a damped metal, and the mass and γ rough. Their scattering rate, as a half-width, is 0.9 kT. Extrapolated to zero frequency, −Im Σ keeps 58% of its value at the first Matsubara frequency. They count as short-lived beyond 50%, if that rate is also over 0.5 kT.", "The atoms were relaxed with an ordered moment of 2.2 μB on Mn. If the functional has overstated that, the bonds are probably too long, which makes the correlation here too strong.", "Mn's d shell holds 6.23 electrons with its share of the bonds (6.22 in the bands), and that number fluctuates by ±0.87. Electrons in each orbital, lowest level first, with its mass enhancement: 1.42 (1.7); 1.27 (2.2) × 2; 1.13 (1.7) × 2.", "Mn's moment is 2.04 μB at any instant, as a root mean square along one axis, and 0.80 μB of that lasts rather than being screened. Independent electrons with these occupations would have 1.52 μB at any instant. Its d states peak at about −0.1 eV from the Fermi level. Peaks that lie over 1 eV away are rough, and may merge. A broad band may give none, though it holds many states. A lasting moment is the square root of the spin's correlation over an imaginary time of ħ/2kT. In a Fermi liquid it shrinks on cooling, and under about 0.15 μB it can't be told from zero."], "on_the_method": {"caveats": ["If the functional has overstated that, the bonds are probably too long, which makes the correlation here too strong."]}}, "run_times": {"this_calculation": ["Quantum ESPRESSO, DFPT@PBEsol linear-response Hubbard U with its ground state (8 atoms, 1 perturbed atom, coarse k- and q-meshes): 7.5 min on 16 vCPUs (AMD EPYC)."]}}